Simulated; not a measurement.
{"formula": "Pt6Zn8Ga", "space_group": "R-3", "property": "electric field gradients and quadrupole couplings", "method": {"name": "r²SCAN", "program": "dft", "known_error": "These runs use's own PAW data, which differ from the ground state's."}, "notes": ["The gradients are for atoms at rest. Vzz is the tensor's principal value of largest size. A coupling is the size of eQVzz/h, for the isotope's tabulated quadrupole moment Q (Stone, IAEA, INDC(NDS)-0833, 2021). A site's number counts its element's sites in the structure's order.", "Spin–orbit coupling is left out, which can move the gradients at and beside Pt. In our tests it moved some heavy elements' by next to nothing, and Bi's in Bi₂Se₃ by over half.", "We haven't compared a gradient at Pt with measurement, so the known error doesn't cover it."], "caution": "Some of these results are doubtful; see the notes after them.", "structure": {"cell": {"a": 7.333, "c": 15.54}, "sites": [["Pt", "18f", 0.0005, 0.3305, 0.0517], ["Zn", "6c", 0, 0, 0.3326], ["Zn", "18f", 0.0008, 0.3393, 0.8801], ["Ga", "3a", 0, 0, 0]], "relaxed_in": "r²SCAN", "starting_structure": "a calculated one from the Alexandria database"}, "values": {"sites": {"Pt": {"Vzz_1e21_V_per_m2": -3.4, "asymmetry": 0.99}, "Zn1": {"Vzz_1e21_V_per_m2": 7.1, "asymmetry": 0.0, "isotope": "67Zn", "quadrupole_coupling_size_MHz": 21.0, "highest_NQR_line_MHz": 6.29}, "Zn2": {"Vzz_1e21_V_per_m2": -4.32, "asymmetry": 0.09, "isotope": "67Zn", "quadrupole_coupling_size_MHz": 12.7, "highest_NQR_line_MHz": 3.82}, "Ga": {"Vzz_1e21_V_per_m2": 11.0, "asymmetry": 0.0, "isotope": "69Ga", "quadrupole_coupling_size_MHz": 45.6, "highest_NQR_line_MHz": 22.8}}}, "ground_state": {"method": "r²SCAN", "program": "dft", "energy_above_hull_meV_per_atom": 85, "magnetic_order": "none"}, "notes_on_the_results": {"notes": ["At Pt, a coarser mesh of k-points changes the gradient by 7%.", "By Löwdin's projections in the DFT code, Pt's d orbitals hold 9.35 electrons, and dxy + dx²−y² − (dxz + dyz)/2 − dz² is 0.00, with z along the axis of Vzz. These counts move charge from anions to cations, so they compare only between sites with like neighbours, and to about 0.03 electron. A positive imbalance makes Vzz more positive, but uneven p orbitals, which aren't counted, often outweigh it.", "The gradient at Pt is what is left of large parts that cancel.", "At Zn1, Zn2 and Ga, a coarser mesh of k-points may change the gradient by up to a quarter, or by 0.04 × 10²¹ V/m² where it is small.", "Where the asymmetry is near 1, Vzz's sign and axis say little."]}, "run_times": {"this_property": ["r²SCAN single point with electric field gradients (15 atoms, 784 k-points): 2.5 min on 4 vCPUs (Intel Xeon).", "r²SCAN single point with electric field gradients on a coarser k-mesh as a check (15 atoms, 448 k-points): 41 s on 4 vCPUs (Intel Xeon).", "r²SCAN single point (15 atoms, 448 k-points): 27 s on 16 vCPUs (Intel Xeon).", "Together these used 20 vCPU-minutes."]}}